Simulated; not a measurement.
{"formula": "Sc2Ni3Pt3", "space_group": "Pmmm", "property": "orbital make-up of the electronic states", "method": {"name": "r²SCAN, with Löwdin's projections of the states", "program": "our DFT code", "known_error": "In our tests on 61 crystals, our DFT code and VASP agreed within 0.05 eV on a centre and 1 point on a share nine times in ten, but another choice of orbitals often changes a share by 10 to 60% of itself, and typically moves a centre by 0.1 eV, or by 0.3 for an early metal's d and 0.7 for a metal's p."}, "notes": ["Our DFT code projects the states on free atoms' orbitals, made orthogonal by Löwdin's method, and our own script averages over energy, so counts and shares are approximate.", "A shell's centre is the mean energy of the middle 80% of its filled states, over all its element's atoms, and its marks are the means around their 10% and 90% points. Its count includes its share of the bonds, so a formally empty shell has one too.", "Energies are from the Fermi level, and states are counted down to −12 eV, or −17 for Sc 3d. A shell may have gaps between its marks, so its centre is a mean and needn't be a level. Weight in a distant band can pull a mark far out, and the centre too.", "Densities of states are of both spins, and are converged to about 5%, except beside narrow peaks and in dips. Those at the Fermi level are averaged over about 0.1 eV, so beside a steep edge they take in its tail.", "The rest of the states lies in shells that aren't named, such as most elements' outer s, or in no orbital, as between the atoms. Most metals' empty p shells aren't projected on, so their neighbours' counts and shares take in part of that weight.", "The d shell of Sc is wide enough to take in part of the neighbours' states, so its weight in the filled states and at the Fermi level can be too high.", "These states are calculated without spin–orbit coupling, which would split Pt 5d.", "The remaining notes are on the crystal's structure and ground state.", "r²SCAN can give a metal moments that are too large, or that the real one lacks, and can choose the wrong order."], "values": {"filled_shells": {"Sc 3d": {"electrons_per_atom": 2.0, "centre_eV": -2.91, "lower_mark_eV": -5.4, "upper_mark_eV": -0.6}, "Ni 3d": {"electrons_per_atom": 8.8, "centre_eV": -1.67, "lower_mark_eV": -3.5, "upper_mark_eV": -0.7}, "Pt 5d": {"electrons_per_atom": 9.0, "centre_eV": -3.7, "lower_mark_eV": -5.4, "upper_mark_eV": -1.4}}, "states_at_the_fermi_level_per_eV_per_atom": 0.55, "mean_states_per_eV_per_atom_in_ranges_from_the_fermi_level": {"−1.5 to 0 eV": 1.43, "−0.3 to 0 eV": 0.52, "0 to 0.3 eV": 0.54, "0 to 1.5 eV": 0.31}, "shares_at_the_fermi_level_percent": {"Ni 3d": 59, "Pt 5d": 21, "Sc 3d": 7, "the rest": 13}, "states_at_the_fermi_level_per_eV_per_atom_of_its_element": {"Sc 3d": 0.16, "Ni 3d": 0.86, "Pt 5d": 0.31}}, "structure": {"cell": {"a": 3.869, "b": 3.881, "c": 7.576}, "sites": [["Sc", "2q", 0, 0, 0.2457], ["Ni", "1b", 0.5, 0, 0], ["Ni", "2t", 0.5, 0.5, 0.244], ["Pt", "1d", 0.5, 0, 0.5], ["Pt", "1e", 0, 0.5, 0], ["Pt", "1g", 0, 0.5, 0.5]], "relaxed_in": "r²SCAN", "starting_structure": "a calculated one from the Alexandria database"}, "ground_state": {"method": "r²SCAN", "program": "our DFT code", "energy_above_hull_meV_per_atom": 9, "magnetic_order": "ferromagnetic"}, "notes_on_the_results": {"notes": ["Within 1.5 eV of the Fermi level the density of states, per eV and atom and averaged over about 0.1 eV, is highest (2.60) at the lower end of that range. Within 1.5 eV of the Fermi level it is lowest (0.098) at +0.65 eV.", "The remaining notes are on the crystal's structure and ground state.", "Another structure of this formula, one built by analogy with a form of Sc₂Rh₃Pt₃, in space group Pmmm too but with its atoms arranged differently, lies 6 meV per atom below the crystal."]}, "run_times": {"this_property": ["Our DFT code, r²SCAN single point with density of states (8 atoms, 405 k-points, 2,601-point k-mesh for the density of states, spin-polarised): 48 s on 16 vCPUs (AMD EPYC)."]}}